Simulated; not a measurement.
{"formula": "TiMnIrSn", "space_group": "F-43m", "property": "lattice thermal conductivity", "of": {"temperature_K": 300}, "method": {"name": "the phonons' Boltzmann equation with three-phonon, four-phonon and isotope scattering but none by electrons or spins, and wave-like tunnelling between branches, on forces from r²SCAN", "program": "The DFT code, phono3py 4.13 and FourPhonon 1.3, with our own scripts for the force constants", "known_error": "In our test on six metals, against the lattice's part in published calculations that have the electrons' scattering, three came within 15% and three were about 2 to 4 times too high, and four carbides and nitrides that we checked for their high values were 4 to 9 times too high."}, "notes": ["The crystal is taken as perfectly ordered, and any mixing of its elements on one kind of site, as in a solid solution, would usually lower the conductivity, and greatly if their masses differ widely.", "The conductivity is a mean over directions, for the perfect lattice as it is at 0 K, whether or not that survives to this temperature.", "The force constants were fitted to the forces in 62 randomly displaced supercells, without the long-range forces of Born charges, which need a gap.", "In r²SCAN the crystal has no gap, or one of under 0.1 eV. Heat that electrons carry, which is most of a good metal's, is left out, and so is their scattering of phonons. In our test, InAs, InSb and black phosphorus, whose calculated gaps are under 0.1 eV, came within 13% of their measured conductivities. Cu, TiC and θ-TaN came within 15% of the lattice's part in published calculations that have that scattering, but W was 4 times as high. Al was about 2 to 3.5 times as high as published even without it. TiN, HfN, TaC and NbC, which were checked for their high values, were 4 to 9 times as high as published lattice parts.", "The strongest bonds set the cubic forces' share, which says little of a loosely held atom.", "The carriers' medians are weighted by the heat that each mode carries, and that of the free path needn't be the product of the other two. These medians follow whichever modes still carry the heat, so more scattering can raise them.", "Branches are counted from the lowest at each wavevector.", "The phonons' mesh has 3,375 wavevectors, and a listed mode's share of the heat is that of all its equivalent wavevectors together. The modes nearest Γ also stand for the longer waves that the mesh misses, so their shares, and those of the lowest frequencies, depend on the mesh.", "Tunnelling between branches is in the conductivity, and is left out of the shares of the heat and of the medians.", "The heat capacity and the diffusivity too are the vibrations' alone.", "The supercells' electrons are smeared by 0.2 eV, which weakens any anomaly that comes from the Fermi surface.", "Wavevectors q are in the reciprocal axes of the conventional cell.", "The values leave out spin–orbit coupling.", "The remaining notes are on the crystal's structure and ground state.", "r²SCAN can give a metal moments that are too large, or that the real one lacks, and can choose the wrong order."], "caution": "Some of these results are doubtful; see the notes after them.", "values": {"conductivity_W_per_m_K": 3.6, "isotopically_pure_conductivity_W_per_m_K": 3.6, "conductivity_in_100_nm_grains_W_per_m_K": 2.5, "frequency_below_which_heat_is_carried_in_100_nm_grains_cm-1": {"50%": 46, "90%": 149}, "percent_of_heat_by_the_lowest_three_branches_in_100_nm_grains": 83, "lattice_thermal_diffusivity_mm2_per_s": 1.5, "isochoric_heat_capacity_MJ_per_m3_K": 2.48, "heat_carriers": {"median_free_path_nm": 25, "median_speed_km_per_s": 2.4, "median_lifetime_ps": 9.0, "percent_of_heat_capacity_that_carries_half_the_heat": 0.9}, "frequency_below_which_heat_is_carried_cm-1": {"50%": 40, "90%": 124}, "percent_of_heat_by_frequency_cm-1": {"0 to 20": 14, "20 to 40": 36, "40 to 60": 30, "60 to 80": 5, "80 to 100": 3, "100 to 120": 2, "120 to 140": 3, "140 to 160": 2, "160 to 180": 2, "over 180": 4}, "percent_of_heat_by_branch": {"1": 43, "2": 21, "3": 24, "4": 2, "5": 2, "6": 2, "7 to 12": 6}, "modes_that_carry_the_most_heat": [{"branch": 3, "at": "q = (1/15, 1/15, 1/15)", "equivalent_wavevectors": 8, "frequency_cm-1": 29, "speed_km_per_s": 4.6, "lifetime_ps": 29, "percent_of_heat": 5.2}, {"branch": 1, "at": "q = (1/5, 1/15, 1/15)", "equivalent_wavevectors": 24, "frequency_cm-1": 21, "speed_km_per_s": 2.9, "lifetime_ps": 34, "percent_of_heat": 5.2}, {"branch": 1, "at": "q = (2/15, 0, 0)", "equivalent_wavevectors": 6, "frequency_cm-1": 19, "speed_km_per_s": 2.7, "lifetime_ps": 96, "percent_of_heat": 4.2}, {"branch": 2, "at": "q = (2/15, 0, 0)", "equivalent_wavevectors": 6, "frequency_cm-1": 19, "speed_km_per_s": 2.7, "lifetime_ps": 96, "percent_of_heat": 4.2}, {"branch": 3, "at": "q = (1/5, 1/15, 1/15)", "equivalent_wavevectors": 24, "frequency_cm-1": 49, "speed_km_per_s": 4.1, "lifetime_ps": 12, "percent_of_heat": 3.6}, {"branch": 3, "at": "q = (2/15, 0, 0)", "equivalent_wavevectors": 6, "frequency_cm-1": 26, "speed_km_per_s": 3.7, "lifetime_ps": 42, "percent_of_heat": 3.4}, {"branch": 1, "at": "q = (4/15, 2/15, 0)", "equivalent_wavevectors": 24, "frequency_cm-1": 25, "speed_km_per_s": 3.6, "lifetime_ps": 16, "percent_of_heat": 3.2}, {"branch": 3, "at": "q = (2/15, 2/15, 0)", "equivalent_wavevectors": 12, "frequency_cm-1": 44, "speed_km_per_s": 4.2, "lifetime_ps": 17, "percent_of_heat": 2.9}], "heat_capacity_weighted_anharmonic_linewidth_percent_of_frequency": 2.9, "cubic_forces_at_classical_thermal_displacements_percent_of_harmonic": 19, "four_phonon_percent_of_heat_carrying_phonons_scattering": 8, "tunnelling_percent_of_conductivity": 9}, "structure": {"cell": {"a": 6.339}, "sites": [["Ti", "4a", 0, 0, 0], ["Mn", "4c", 0.25, 0.25, 0.25], ["Ir", "4d", 0.75, 0.75, 0.75], ["Sn", "4b", 0.5, 0.5, 0.5]], "relaxed_in": "r²SCAN", "starting_structure": "a calculated one from the Open Quantum Materials Database"}, "ground_state": {"method": "r²SCAN", "program": "dft", "energy_above_hull_meV_per_atom": 126, "magnetic_order": "antiferromagnetic"}, "notes_on_the_results": {"notes": ["The forces are those of the antiferromagnetic state that was calculated, at 0 K. Its spins then have less symmetry than the crystal, so the fit averages the force constants over their domains, and misses the harmonic forces by 5.0%. Heat that the spins carry is left out, and so is their scattering of phonons. That scattering would lower the lattice's part, above all where the spins are disordered.", "The conductivity would be 8% higher without four-phonon scattering, and 1% lower in the relaxation-time approximation.", "Our own correction for the longest sound waves, which phono3py's mesh samples poorly, gives 10% of the conductivity.", "The grains' walls are taken to scatter every phonon. The conductivity in grains includes 0.23 W/(m K) of tunnelling, which was calculated again with the walls' scattering added to the modes' widths.", "Tunnelling isn't calculated again for the mean values without four-phonon scattering and with one isotope of each element, but is held at 0.31 W/(m K).", "By the fitted force constants, the lowest optical mode at Γ is 136 cm⁻¹, with 48% of its kinetic energy on Ir, 35% on Mn and 13% on Sn; and the lowest mode of the waves that double the cell, at X, is 53 cm⁻¹, moving the atoms mostly across the wavevector, with 54% of its kinetic energy on Ir, 33% on Sn and 13% on Mn. A mode can be low because its atoms are heavy, so these shares needn't show which atom is held most loosely.", "A separate calculation of its harmonic spectrum, by frozen waves, found no imaginary mode at its own wavevectors.", "The remaining notes are on the crystal's structure and ground state.", "In its magnetic order, a distortion strains the crystal by up to 2.8%, which is averaged out in the structure that is given."]}, "run_times": {"this_property": ["Drawing of randomly displaced supercells: 1 s on 4 vCPUs (AMD EPYC).", "r²SCAN single point, 66 runs (spin-polarised): from 41 s (24 atoms, 48 k-points) to 6.7 min (40 atoms, 80 k-points) on 16 vCPUs, summing to 1.7 h.", "phono3py and FourPhonon, phonon Boltzmann transport with three-phonon scattering and randomly sampled four-phonon processes, after a fit of force constants to given forces (4 atoms, 3,375 three-phonon q-points): 6.2 min on 16 vCPUs (AMD EPYC).", "Together these used 29 vCPU-hours."]}}